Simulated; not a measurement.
{"formula": "C10H14N2O3", "space_group": "P-1", "property": "relaxed structure and formation energy", "method": {"name": "r²SCAN+rVV10", "program": "dft", "known_error": "On molecular and organic crystals with hydrogen in our tests, none with a Hubbard U, it put 14 formation energies 0.1 eV per atom below their measured enthalpies, and made volumes 5% too small, on average. Its competing phases and elements may have used any of our builds. Put on one zero, their energies agreed within 0.13 meV per atom in nine of ten, but about one magnetic run in fifty ended in another state."}, "notes": ["The hull is built from a list of measured and predicted phases of these elements, in the same method. Most of those were relaxed by a learned potential and then loosely by DFT, which in a few left the potential's cell as it was.", "The formation energy leaves out zero-point energy, which matters with so much hydrogen, and in our tests those of compounds rich in N–H bonds lay 0.06 to 0.19 eV per atom below their measured enthalpies.", "The cohesive energy is relative to free atoms, and not to free molecules.", "An organic compound can lie far above the hull and still keep, since its bonds change only over high barriers.", "The groups are judged by their atoms' distances, and leave out bonds to metals.", "A label such as C1 counts that element's sites, in the structure's order.", "The formation energy is relative to graphite, H₂ molecules, O₂ molecules and N₂ molecules.", "Our list of phases has no other structure of this formula, so none was compared.", "In a crystal of molecules, the gap in r²SCAN+rVV10 was typically 35 to 45% narrower than by G₀W₀ in our tests."], "values": {"formation_energy_eV_per_atom": -0.203, "energy_above_hull_meV_per_atom": 255, "cohesive_energy_eV_per_atom": 4.61, "band_gap_eV": 2.19, "gap_is_direct": true, "least_direct_gap_eV": 2.19, "density_g_per_cm3": 1.44, "volume_Å3_per_atom": 8.38, "magnetic_order": "none", "covalent_groups_of_non_metals_per_formula_unit": {"C10H14N2O3": 1}, "dimensions_of_bonding": 0, "is_polar": false, "nearest_neighbours_Å": {"H–N": 1.04, "C–H": 1.08, "O–N": 1.24, "C–O": 1.28, "C–C": 1.37}, "neighbours": {"C1, C6 and C7": "1 H at 1.08 Å and 2 C at 1.37 to 1.43 Å (C–C–C 119 to 122°)", "C2": "3 C (1 at 1.38, 1 at 1.44 and 1 at 1.50 Å)", "C3": "1 O at 1.28 Å and 2 C at 1.43 and 1.44 Å", "C4 and C10": "2 H at 1.09 Å (109 to 110° apart), 1 C at 1.50 to 1.52 Å and 1 N at 1.49 to 1.50 Å (C–C–N 112°)", "C5": "2 C at 1.40 Å and 1 N at 1.42 Å", "C8": "3 H at 1.09 Å and 1 C at 1.52 Å", "C9": "2 H at 1.09 Å (106° apart) and 2 C at 1.52 Å (C–C–C 110°)", "H1, H2, H3, H4, H5, H6, H8, H9, H10, H11, H12 and H13": "1 C at 1.08 to 1.09 Å", "H7": "1 N at 1.05 Å, facing 1 O at 1.68 Å (N–H···O 174°)", "H14": "1 N at 1.04 Å, facing 1 O at 1.76 Å (N–H···O 162°)", "O1": "1 C at 1.28 Å", "O2 and O3": "1 N at 1.24 Å", "N1": "2 O at 1.24 Å (122° apart) and 1 C at 1.42 Å", "N2": "2 H at 1.04 and 1.05 Å (107° apart) and 2 C at 1.49 and 1.50 Å (C–N–C 113°)"}, "lowest_mixture_of_other_formulas": [{"formula": "NH3·H2O", "space_group": "Pbca", "share_of_atoms": 0.483, "formation_energy_eV_per_atom": -0.675}, {"formula": "C", "share_of_atoms": 0.328}, {"formula": "H2O", "space_group": "R-3", "share_of_atoms": 0.103, "formation_energy_eV_per_atom": -1.067, "structure_is_from": "the Materials Project"}, {"formula": "CH4", "space_group": "I-43m", "share_of_atoms": 0.086, "formation_energy_eV_per_atom": -0.258, "structure_is_from": "the Materials Project"}], "energy_above_that_mixture_meV_per_atom": 255}, "structure": {"cell": {"a": 5.443, "b": 9.537, "c": 9.942, "alpha": 71.8, "beta": 85.56, "gamma": 82.93}, "sites": [["C", "2i", 0.0264, 0.0309, 0.2846], ["C", "2i", 0.0734, 0.7843, 0.9912], ["C", "2i", 0.1165, 0.2472, 0.0845], ["C", "2i", 0.1257, 0.6881, 0.139], ["C", "2i", 0.1589, 0.9957, 0.7921], ["C", "2i", 0.1615, 0.1486, 0.2235], ["C", "2i", 0.2059, 0.9041, 0.9297], ["C", "2i", 0.215, 0.6561, 0.5742], ["C", "2i", 0.3395, 0.6101, 0.7155], ["C", "2i", 0.4309, 0.4969, 0.287], ["H", "2i", 0.0347, 0.3687, 0.8105], ["H", "2i", 0.0627, 0.9567, 0.39], ["H", "2i", 0.0473, 0.7308, 0.5749], ["H", "2i", 0.1787, 0.7537, 0.2021], ["H", "2i", 0.1635, 0.5589, 0.551], ["H", "2i", 0.2125, 0.5561, 0.8016], ["H", "2i", 0.2883, 0.4907, 0.1004], ["H", "2i", 0.2805, 0.4408, 0.3532], ["H", "2i", 0.3065, 0.1696, 0.2813], ["H", "2i", 0.3465, 0.9286, 0.988], ["H", "2i", 0.3391, 0.7123, 0.4878], ["H", "2i", 0.3863, 0.7076, 0.7399], ["H", "2i", 0.4731, 0.585, 0.3272], ["H", "2i", 0.4852, 0.6194, 0.0774], ["O", "2i", 0.2395, 0.3595, 0.0289], ["O", "2i", 0.2628, 0.196, 0.6066], ["O", "2i", 0.4305, 0.1553, 0.8083], ["N", "2i", 0.2917, 0.1215, 0.7323], ["N", "2i", 0.3385, 0.5715, 0.1419]], "relaxed_in": "r²SCAN+rVV10", "before_relaxation": {"source": "a measured one from the Crystallography Open Database", "space_group": "P-1", "cell": {"a": 5.391, "b": 9.633, "c": 10.258, "alpha": 73.52, "beta": 87.83, "gamma": 82.89}, "sites": [["C", "2i", 0.0411, 0.0471, 0.282], ["C", "2i", 0.0702, 0.7856, 0.9849], ["C", "2i", 0.1239, 0.2507, 0.0867], ["C", "2i", 0.1307, 0.6976, 0.1283], ["C", "2i", 0.1471, 0.984, 0.7912], ["C", "2i", 0.1742, 0.1608, 0.2214], ["C", "2i", 0.2, 0.9018, 0.9242], ["C", "2i", 0.2317, 0.6535, 0.5753], ["C", "2i", 0.3354, 0.5993, 0.7189], ["C", "2i", 0.4325, 0.5079, 0.2763], ["H", "2i", 0.0196, 0.3459, 0.8286], ["H", "2i", 0.0766, 0.9901, 0.3728], ["H", "2i", 0.0816, 0.7227, 0.5732], ["H", "2i", 0.177, 0.7627, 0.1804], ["H", "2i", 0.1889, 0.5707, 0.5465], ["H", "2i", 0.2075, 0.5513, 0.7817], ["H", "2i", 0.291, 0.5071, 0.0992], ["H", "2i", 0.2989, 0.4563, 0.3308], ["H", "2i", 0.3045, 0.1804, 0.2711], ["H", "2i", 0.3262, 0.9258, 0.9734], ["H", "2i", 0.3578, 0.7019, 0.5134], ["H", "2i", 0.3768, 0.6828, 0.7486], ["H", "2i", 0.4698, 0.5841, 0.3178], ["H", "2i", 0.471, 0.6168, 0.0851], ["O", "2i", 0.2462, 0.36, 0.0308], ["O", "2i", 0.259, 0.1668, 0.608], ["O", "2i", 0.4196, 0.1465, 0.8031], ["N", "2i", 0.2833, 0.1055, 0.7303], ["N", "2i", 0.3408, 0.5788, 0.1345]]}}, "measured": ["Measured at 100 K: a = 5.391 Å, b = 9.633 Å, c = 10.258 Å, α = 73.52°, β = 87.83° and γ = 82.89° (Crystal Growth & Design, 2012; COD 4502927). The relaxed volume is 4.1% smaller. In the measured cell, the relaxed fractional coordinates put every atom but H within 0.29 Å of its measured place, and every H within 0.34 Å. A measured place of H is often rough, above all where it was found with X-rays, which hardly see H and put it too near the atom that it is bonded to."], "notes_on_the_results": {"notes": ["DFT reaches this structure both by itself and after a learned potential has taken the relaxation's first steps. No distortion of lower symmetry was looked for, except any that an order of spins or orbitals brings, so the crystal may be unstable against one.", "The strongest bonds, judged by their lengths, form separate C₁₀H₁₄O₃N₂ groups, and the shortest contact between those is H–O at 1.68 Å. Between atoms other than H it is O–N at 2.72 Å.", "No moments survive from a start with parallel spins.", "The band gap is direct, at the zone-boundary point k = (0.5, 0.5, 0.5). Here k is in the reciprocal axes of the conventional cell."]}, "run_times": {"relaxation_and_ground_state": ["The learned potential PET-MAD, first guess at the structure, which DFT may not use (58 atoms): 65 s on 4 vCPUs (AMD EPYC).", "r²SCAN+rVV10 single point, 2 runs (58 atoms, 24 k-points, spin-polarised): 13 to 14 s each on 16 vCPUs (AMD EPYC).", "r²SCAN+rVV10 relaxation, 4 runs (58 atoms): from 14 s (12 k-points, 6 steps) to 34 s (24 k-points, 14 steps) on 16 vCPUs (AMD EPYC), summing to 87 s.", "r²SCAN+rVV10 single point with band energies, 2 runs (58 atoms, 24 k-points): 9 s (bands at 8 k-points) and 16 s (bands at 70 k-points) on 16 vCPUs (AMD EPYC).", "Together these used 41 vCPU-minutes."]}}